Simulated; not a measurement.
{"formula": "Sc2Zr2Co2In5", "space_group": "P2/m", "property": "altermagnetism and spin splitting", "method": {"name": "r²SCAN", "program": "dft", "known_error": "Its classing of a given order agreed with a second analysis for all 137 antiferromagnets in our tests, so it is as sure as the calculated order and structure."}, "notes": ["In the calculated order, spins are opposed in all of the Co–Co pairs at 2.59 Å and in none at 3.28 Å. The real crystal's pattern can be another.", "The remaining notes are on the crystal's structure and ground state.", "r²SCAN can give a metal moments that are too large, or that the real one lacks, and can choose the wrong order."], "values": {"is_altermagnet": false, "largest_spin_moment_within_a_sphere_μB": 1.07}, "structure": {"cell": {"a": 7.441, "b": 3.283, "c": 9.189, "beta": 94.77}, "sites": [["Sc", "2m", 0.3145, 0, 0.1571], ["Zr", "2m", 0.2967, 0, 0.561], ["Co", "2n", 0.4263, 0.5, 0.3673], ["In", "1b", 0, 0.5, 0], ["In", "2n", 0.0439, 0.5, 0.3326], ["In", "2n", 0.3444, 0.5, 0.8574]], "relaxed_in": "r²SCAN", "starting_structure": "a calculated one, made by putting other elements into a structure from the Materials Project or the Crystallography Open Database and relaxing it with the learned potential PET-OMat"}, "ground_state": {"method": "r²SCAN", "program": "dft", "energy_above_hull_meV_per_atom": 0, "magnetic_order": "antiferromagnetic"}, "notes_on_the_results": {"notes": ["It isn't an altermagnet, since a translation takes one spin's atoms to the other's, which makes the two spins' bands the same at every k-point. None of the orders that were searched is one."]}}